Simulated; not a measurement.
{"formula": "MgSe", "space_group": "R-3m", "property": "relaxed structure and formation energy", "method": {"name": "r²SCAN+rVV10", "program": "dft", "known_error": "On layered crystals in our tests, it missed measured formation enthalpies by 0.08 eV per atom and volumes by 1.9% on average. Its competing phases and elements may have used any of our builds. Put on one zero, their energies agreed within 0.13 meV per atom in nine of ten, but about one magnetic run in fifty ended in another state."}, "notes": ["A learned potential took the relaxation's first steps, and DFT finished it. No distortion of lower symmetry was looked for, except any that an order of spins or orbitals brings, so the crystal may be unstable against one.", "The hull is built from a list of measured and predicted phases of these elements, in the same method. Most of those were relaxed by a learned potential and then loosely by DFT, which in a few left the potential's cell as it was.", "The formation energy is relative to hcp Mg and trigonal Se.", "The gap in r²SCAN+rVV10 is typically 20 to 30% too narrow, by our tests."], "structure": {"cell": {"a": 4.323, "c": 21.579}, "sites": [["Mg", "6c", 0, 0, 0.2168], ["Se", "6c", 0, 0, 0.0923]], "relaxed_in": "r²SCAN+rVV10", "before_relaxation": {"source": "a calculated one from the Alexandria database", "space_group": "P-3m1", "cell": {"a": 4.365, "c": 24.116}, "sites": [["Mg", "2c", 0, 0, 0.205], ["Mg", "2d", "1/3", "2/3", 0.1163], ["Mg", "2d", "1/3", "2/3", 0.5444], ["Se", "2c", 0, 0, 0.0929], ["Se", "2d", "1/3", "2/3", 0.2283], ["Se", "2d", "1/3", "2/3", 0.4323]]}}, "values": {"formation_energy_eV_per_atom": -1.327, "energy_above_hull_meV_per_atom": 146, "cohesive_energy_eV_per_atom": 3.59, "band_gap_eV": 2.9, "gap_is_direct": false, "least_direct_gap_eV": 3.02, "density_g_per_cm3": 2.95, "volume_Å3_per_atom": 29.11, "magnetic_order": "none", "dimensions_of_bonding": 2, "is_polar": false, "nearest_neighbours_Å": {"Mg–Se": 2.55}, "neighbours": {"Mg": "4 Se (3 at 2.55 and 1 at 2.69 Å) [MgSe₄ tetrahedron, angles 102 to 116°]", "Se": "4 Mg (3 at 2.55 and 1 at 2.69 Å)"}, "shortest_distances_of_other_pairs_Å": {"Mg–Mg": 3.3}, "lowest_mixture_of_other_formulas": [{"formula": "MgSe2", "space_group": "Pa-3", "share_of_atoms": 0.75, "formation_energy_eV_per_atom": -1.004, "structure_is_from": "the Materials Project"}, {"formula": "Mg", "share_of_atoms": 0.25}], "energy_above_that_mixture_meV_per_atom": -574}, "measured": ["Measured on MgSe (zincblende, F-43m): band gap 4.0 eV.", "Measured on MgSe (zinc blende, F-43m): band gap 4.05 eV (300 K).", "Measured on MgSe (phase not stated): cohesive energy 662 kJ/mol (heats of formation).", "Measured on MgSe (phase not stated): density 4.21 g/cm³.", "Measured on MgSe (cubic): density 4.2 g/cm³.", "Measured on MgSe (phase not stated): formation enthalpy -65.2 kcal/mol (298 K).", "Measured on MgSe (Fm-3m): formation enthalpy -293 kJ/mol (powder, tabulated experimental enthalpy)."], "notes_on_the_results": {"notes": ["The crystal's relaxation began in space group P-3m1 with 12 atoms in the primitive cell, and ended within 0.03 Å of the higher symmetry of space group R-3m.", "Through its 4 Se, Mg shares edges with 3 Mg, and corners with 6 Mg (Mg–Se–Mg 116°).", "The strongest bonds, judged by their lengths, form layers, and the shortest contact between those is Se–Se at 3.98 Å.", "The crystal lies 146 meV per atom above another structure of this formula, a measured one (COD 9008673) in space group Fm-3m. That structure has a formation energy of −1.473 eV per atom and 20.2 Å³ per atom, and is listed with 2 atoms in its primitive cell. On its own mesh of k-points, that structure's gap is 2.5 eV in r²SCAN+rVV10.", "No moments survive from a start with parallel spins.", "The band gap is indirect, from a point near k = (0.11, 0.11, 0) to Γ. The least direct gap lies at Γ. Here k is in the reciprocal axes of the conventional cell."]}, "run_times": {"relaxation_and_ground_state": ["The learned potential PET-MAD, first guess at the structure, which DFT may not use (12 atoms): 12 s on 4 vCPUs (Intel Xeon).", "r²SCAN+rVV10 single point, 2 runs (spin-polarised): 4 s (4 atoms, 108 k-points) and 7 s (12 atoms, 27 k-points) on 4 vCPUs (AMD EPYC).", "r²SCAN+rVV10 relaxation, 4 runs: from 3 s (4 atoms, 108 k-points, 2 steps) to 10 s (12 atoms, 27 k-points, 6 steps) on 4 vCPUs (AMD EPYC), summing to 27 s.", "r²SCAN+rVV10 relaxation (12 atoms, 144 k-points, 2 steps): 4 s on 16 vCPUs (AMD EPYC).", "r²SCAN+rVV10 single point with band energies, 2 runs (4 atoms, 108 k-points): 3 s (bands at 11 k-points) and 4 s (bands at 69 k-points) on 4 vCPUs (AMD EPYC).", "Together these used 4.9 vCPU-minutes."]}}